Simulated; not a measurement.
{"formula": "TiMnGa2", "space_group": "P4/mmm", "property": "electric field gradients and quadrupole couplings", "method": {"name": "r²SCAN", "program": "dft", "known_error": "In our tests on 74 crystals, none a known magnet or with a U, 83 quadrupole couplings lay typically 10% from the measured ones, but small ones can be far off, and in four salts with nearly degenerate d orbitals Fe's Mössbauer splittings were mostly 1.6 to 3 times too large."}, "notes": ["The gradients are for atoms at rest. Vzz is the tensor's principal value of largest size. A coupling is the size of eQVzz/h, for the isotope's tabulated quadrupole moment Q (Stone, IAEA, INDC(NDS)-0833, 2021).", "The gradients are those of the magnetic state, whose order, uneven filling of the orbitals or slight distortion can give a site a gradient or an asymmetry that the structure's symmetry forbids. Where it makes a site's atoms differ, the largest is given. An NQR line leaves out the hyperfine field of that order, which would split it.", "The remaining notes are on the crystal's structure and ground state.", "r²SCAN can give a metal moments that are too large, or that the real one lacks, and can choose the wrong order."], "caution": "Some of these results are doubtful; see the notes after them.", "values": {"sites": {"Ti": {"Vzz_1e21_V_per_m2": 2.32, "asymmetry": 0.0, "isotope": "49Ti", "quadrupole_coupling_size_MHz": 13.9, "highest_NQR_line_MHz": 2.97}, "Mn": {"Vzz_1e21_V_per_m2": 3.09, "asymmetry": 0.0, "isotope": "55Mn", "quadrupole_coupling_size_MHz": 24.7, "highest_NQR_line_MHz": 7.4}, "Ga": {"Vzz_1e21_V_per_m2": -6.25, "asymmetry": 0.75, "Vzz_axis": "along c", "isotope": "69Ga", "quadrupole_coupling_size_MHz": 25.8, "highest_NQR_line_MHz": 14.1}}}, "structure": {"cell": {"a": 3.909, "c": 3.9}, "sites": [["Ti", "1a", 0, 0, 0], ["Mn", "1c", 0.5, 0.5, 0], ["Ga", "2e", 0, 0.5, 0.5]], "relaxed_in": "r²SCAN", "starting_structure": "a calculated one from the Alexandria database"}, "ground_state": {"method": "r²SCAN", "program": "dft", "energy_above_hull_meV_per_atom": 0, "magnetic_order": "ferromagnetic"}, "notes_on_the_results": {"notes": ["By Löwdin's projections, Ga's p orbital along the axis of Vzz holds 1.01 electrons, and the two across it 0.77 each on average. These counts move charge from anions to cations, so they compare only between sites with like neighbours, and to about 0.03 electron. In our tests such counts followed large changes of a gradient, but not always those of about 10%.", "At Ti and Mn, a coarser mesh of k-points may change the gradient by up to a quarter, or by 0.04 × 10²¹ V/m² where it is small."]}, "run_times": {"this_property": ["r²SCAN single point with electric field gradients, 2 runs (4 atoms, spin-polarised): 33 s (6,300 k-points) and 57 s (16,000 k-points) on 16 vCPUs (AMD EPYC).", "r²SCAN single point (4 atoms, 3,528 k-points, spin-polarised): 67 s on 4 vCPUs (AMD EPYC).", "Together these used 28 vCPU-minutes."]}}